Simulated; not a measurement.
{"formula": "BaMo3O10", "space_group": "P2_1/c", "property": "point defect", "of": {"defect": "Mo vacancy", "site_is_one_of": [["Mo", "4e", 0.2818, 0.137, 0.6002], ["Mo", "4e", 0.3296, 0.6473, 0.6348], ["Mo", "4e", 0.3479, 0.6276, 0.4148]]}, "method": {"name": "HSE06 supercell at one k-point, with the atoms held where r²SCAN left them after a search in PBEsol, and corrected for its size", "program": "VASP 6.6.1, with our DFT code for the band gap and the permittivities, and pydefect 0.10.1 for the correction"}, "notes": ["Charges from +4 to −6 were calculated, in a supercell of 112 atoms whose images lie 10.4 Å apart. There, at one mean-value k-point, away from Γ, VASP relaxed 90 defect structures with PBEsol, and then, with r²SCAN, the best at each charge that the defect held. A relaxation stops, often at its first step in the second functional, once it is predicted to gain under 4 meV more in the first or 8 meV in the second, and that gain is counted. One that runs out of steps may have up to 50 meV left. The size correction (after Kumagai and Oba) uses a static permittivity of 10 to 39 by axis.", "Each charge's spin was chosen at a k-point that splits degenerate levels, and in PBEsol unless another came close there, so a higher one may be the true one. Only the nearest neighbours are listed, so longer bonds may be left out.", "The remaining notes are on the crystal's structure and ground state.", "The gap in r²SCAN is typically 20 to 30% too narrow, by our tests."], "caution": "Some of these results are doubtful; see the notes after them.", "values": {"host_band_gap_eV": 3.76, "stable_charges": null, "transition_levels": [{"charges": "+4/+3", "above_valence_band_eV": null, "below_conduction_band_eV": null}, {"charges": "+3/+1", "above_valence_band_eV": null, "below_conduction_band_eV": null}, {"charges": "+1/-2", "above_valence_band_eV": null, "below_conduction_band_eV": null}, {"charges": "-2/-3", "above_valence_band_eV": 3.63, "below_conduction_band_eV": 0.13}]}, "structure": {"cell": {"a": 7.064, "b": 7.571, "c": 15.137, "beta": 106.35}, "sites": [["Ba", "4e", 0.1779, 0.1278, 0.3165], ["Mo", "4e", 0.2818, 0.137, 0.6002], ["Mo", "4e", 0.3296, 0.6473, 0.6348], ["Mo", "4e", 0.3479, 0.6276, 0.4148], ["O", "4e", 0.1069, 0.1468, 0.6607], ["O", "4e", 0.111, 0.6113, 0.6617], ["O", "4e", 0.1466, 0.1297, 0.4877], ["O", "4e", 0.189, 0.6152, 0.3066], ["O", "4e", 0.1961, 0.6359, 0.4909], ["O", "4e", 0.3439, 0.6128, 0.1195], ["O", "4e", 0.3663, 0.1205, 0.1149], ["O", "4e", 0.4332, 0.6394, 0.9157], ["O", "4e", 0.4318, 0.1128, 0.929], ["O", "4e", 0.4954, 0.135, 0.7577]], "relaxed_in": "r²SCAN", "starting_structure": "a calculated one from the Alexandria database"}, "ground_state": {"method": "r²SCAN", "program": "our DFT code", "energy_above_hull_meV_per_atom": 6, "magnetic_order": "none"}, "notes_on_the_results": {"notes": ["VASP then ran HSE06 on nine of the defect's structures and on the perfect cell, with the atoms held. Those are the states that were stable in r²SCAN or might become so, and the hybrid hasn't tested any other charge. The valence-band top is the perfect cell's highest level, moved by r²SCAN's step from its k-point to the true top, and the gap of 3.8 eV is HSE06's by our DFT code.", "The study in r²SCAN has these doubts. At a charge of +4, but for the move of the valence-band top to HSE06's, holes are bound hardly more deeply than in the perfect crystal, if at all, and may lie on the host. So that charge isn't counted. The closed shell at a charge of 0 came out unstable beside a stable open one, from whose structure it wasn't started. So a lower form or spin of it may have been missed, and its energy and levels aren't settled. That charge may be the lowest in mid-gap, so the energy there isn't settled. Whether a charge more positive than +2 is stable isn't known, since that turns on an energy that this method can't give. The hybrid ran only on its structures, so a level beside a charge of +4 and 0 isn't settled here either.", "At a charge of +2 it was run only without spin, between two states that have spin. So a lower state there may have been missed, and the level that skips it isn't settled.", "As the Fermi level rises through the gap, the defect's charge seems to go from +4 to +3, then +1, then −2, then −3. (+4/+3) isn't settled, and came out 0.82 eV above the valence-band top and 2.94 eV below the conduction-band bottom. (+3/+1) isn't settled, and came out 1.24 eV above the valence-band top and 2.53 eV below the conduction-band bottom. It takes more than one electron at once (negative U), and there the charge +2 lies 0.32 eV higher. (+1/−2) isn't settled, and came out 1.81 eV above the valence-band top and 1.95 eV below the conduction-band bottom. It takes more than one electron at once (negative U), and there the charge 0 lies 0.39 eV higher and −1 lies 0.05 eV higher. (−2/−3) lies 3.63 eV above the valence-band top and 0.13 eV below the conduction-band bottom.", "Counting from the valence-band top, the study from r²SCAN's energies, in the same gap, has (+4/+2) at 1.02 eV; (+2/+1) at 1.34 eV; (+1/−2) at 1.75 eV; (−2/−3) at 3.49 eV; (−3/−4) at 3.61 eV. Not all of that study's levels are settled.", "At a charge of −3, with one unpaired electron and 94% of the atoms' spin on two O, one Ba atom nearby moves 2.3 Å towards the site, and then has 6 O at 2.65 to 2.94 Å, and two O have formed a bond of 1.32 Å. At a charge of −2, with two unpaired electrons and 98% of the atoms' spin on two O, one O atom nearby moves 1.2 Å, and then has 1 O at 1.22 Å. At a charge of +1, with one unpaired electron and 90% of the atoms' spin on two O, one O atom nearby moves 2.5 Å, into the empty site, and then has 1 O at 1.24 Å, while one other O atom moves 1.4 Å, and 4 atoms have between them formed 2 O–O bonds of 1.24 to 1.32 Å. At a charge of +3, with one unpaired electron and 94% of the atoms' spin on two O, one O atom nearby moves 2.2 Å, and then has 2 O at 1.37 to 1.47 Å, while 3 other O atoms move 1.2 to 1.3 Å, and 6 atoms have between them formed 4 O–O bonds of 1.34 to 1.47 Å. At a charge of +4, one O atom nearby moves 1.7 Å, into the empty site, and then has 2 O at 1.30 to 1.33 Å, while 2 other O atoms move 1.0 to 1.6 Å, and 6 atoms have between them formed 4 O–O bonds of 1.30 to 1.49 Å.", "At a charge of +4, HSE06 leaves a force of 1.8 eV/Å, net of any in the perfect cell, on an atom, so that state might gain up to some tenths of an eV by relaxing.", "It didn't settle on every site, so a lower one may have been missed. At a charge of −4 or above, the vacancy's holes can bond the anions around it in many ways. So further starting structures brought those anions together, or moved one towards the empty site. The most promising new structures, if any, were also relaxed in r²SCAN, and count where it finds them clearly lower. A still lower one isn't ruled out. That near the conduction-band bottom, and at so high a charge, (−2/−3) may not lie in the gap at all, given the error of the correction for the cell's size. Not every starting structure settled in the search for a distortion that traps a hole at a charge of −4, so a lower state at a charge of −3 may have been missed.", "In the study in r²SCAN, the last electron at a charge of −3 is bound hardly more deeply, if at all, than one that traps itself in the perfect crystal, which gains 0.38 eV with its self-interaction avoided. So it may belong or pass to the host, and that charge may not be stable. In such a compound of Mo, HSE06's gap may be too wide as well as too narrow, and the levels' depths err with it."], "on_the_method": {"known_error": "This sort of defect wasn't checked systematically, but donors' levels deeper than 0.1 eV were 0.3 eV from measured ones on average, and anion vacancies' 0.5 eV."}}, "run_times": {"this_property": ["Our DFT code, r²SCAN single point (56 atoms, 18 k-points): 12 s on 16 vCPUs (AMD EPYC).", "Our DFT code, HSE06 single point with band energies (56 atoms, 18 k-points, bands at 2 k-points): 11 min on 32 vCPUs (AMD EPYC).", "Our DFT code, r²SCAN single point with band energies (56 atoms, 24 k-points, bands at 4 k-points): 20 s on 16 vCPUs (AMD EPYC).", "Our DFT code, r²SCAN DFPT Γ-point phonons, permittivity and Born charges with their ground state (56 atoms, 24 k-points, further k-points of its own for the field's response): 6.3 min on 16 vCPUs (AMD EPYC).", "pydefect, finite-size charge corrections, 109 runs: 2 to 5 s each on 4 vCPUs, summing to 5.0 min.", "Its runs, timed or not, include those on the perfect crystal, and the semilocal search for the defect's structures."]}}